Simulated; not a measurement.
{"material": "amorphous Hf₅₈Al₄₂ oxynitride with 43% N", "family": "amorphous high-κ oxides", "design": {"base": "Hf", "second": "Al", "second_percent": 42, "third": null, "third_percent": 0, "fourth": null, "fourth_percent": 0, "nitrogen": 43}, "nominal_atomic_percent": {"Al": 16.98, "Hf": 23.45, "N": 25.61, "O": 33.95}, "method": "One cell of this glass, which learned potentials quenched from the melt and DFT then relaxed. One cell's values scatter about the glass's. Springs kept the hot anions from pairing. So fast a quench leaves more disorder than a real glass has, and the composition may really crystallise or unmix. VASP then calculated the cells in r²SCAN+rVV10 at one k-point, without spin. A cell counts as relaxed if no force is over 0.15 eV/Å. A learned potential proposes how the ions follow a strain or a field, and directions in which it slides are pinned. That can leave one cell's modulus a fifth too high. The moduli are Voigt's averages, an upper bound. Neighbours are counted within 1.32 times the cation's usual distance to its three nearest anions, and their means are over the cations. The mean bond length averages each kind of bond's median. The formation energy is from the elements' crystals and molecules, whose runs had their own cutoff and k-meshes, with no correction. The electrons' responses are plain r²SCAN's. The spectrum is of independent electrons on a finer mesh, with the empty bands raised by HSE06's shift. Tauc's line is fitted where α is 30,000 to 200,000 per cm, and no gap is given where it ends well below the cells' lowest transitions. The index is at 633 nm, from ε∞ in a finite field, with that spectrum's dispersion.", "check_against_measurements": {"summary": "Against measurements on dense films and bulk glasses of oxides and oxynitrides, this method's mean error, and its root-mean-square error in a change, were: density 1% low and 5% (45 cases); Young's modulus 18% low and 21% (29 cases); index 1% high and 3% (34 cases); dielectric constant κ 3% low and 37% (76 cases); Tauc gap 13% low and 23% (31 cases, and 1 with no value). Over amorphous materials of all sorts, they were 1% high and 2% for 50 bond lengths, and 1% high and 13% for 53 coordination numbers. No formation energy or thermal conductivity was compared.", "properties": {"density": {"bar": "met", "least_change_taken_as_resolved": "12%"}, "Young's modulus": {"bar": "missed, with an error in a change of 21% (23% among films), against a bar of 11% and 64% for predicting no change", "least_change_taken_as_resolved": "26%"}, "refractive index": {"bar": "missed, with an error in a change of 4.1% among films, against a bar of 3.5% and 19% for predicting no change", "least_change_taken_as_resolved": "7%"}, "dielectric constant κ": {"bar": "missed, with an error in a change of 37% (45% among films), against a bar of 15% and 90% for predicting no change", "least_change_taken_as_resolved": "57%"}, "Tauc gap": {"bar": "missed, with an error in a change of 23%, against a bar of 9% and 39% for predicting no change", "least_change_taken_as_resolved": "26%"}, "mean bond length": {"bar": "missed, with an error in a change of 2.7% among films, against a bar of 2% and 22% for predicting no change", "least_change_taken_as_resolved": "4%"}, "mean coordination number": {"bar": "missed, with an error in a change of 13% (15% among films), against a bar of 10% and 69% for predicting no change", "least_change_taken_as_resolved": "17%"}}}, "atoms_in_the_cell": {"Al": 17, "Hf": 25, "N": 27, "O": 35}, "density_g_per_cm3": 7.683, "youngs_modulus_gpa": 156.513, "mean_coordination": 5.31, "mean_bond_length_angstrom": 2.035, "formation_energy_ev_per_atom": -2.604, "bulk_modulus_gpa": 127.948, "shear_modulus_gpa": 60.377, "failures": [], "structure_from_the_learned_potential": {"cubic_cell_side_angstrom": 10.841, "positions_angstrom": {"Al": [[6.058, 4.407, 1.093], [7.587, 8.682, 2.61], [6.102, 1.419, 10.81], [4.532, 1.124, 7.838], [10.138, 9.827, 3.178], [0.188, 4.415, 10.583], [0.319, 8.955, 5.925], [6.051, 7.914, 4.381], [9.566, 8.278, 8.328], [2.768, 3.489, 8.967], [10.136, 0.231, 7.878], [9.89, 7.471, 1.083], [3.138, 0.472, 10.185], [0.65, 2.8, 7.152], [3.163, 8.124, 5.588], [9.064, 6.733, 4.687], [3.867, 6.222, 8.115]], "Hf": [[6.059, 9.716, 8.832], [5.018, 10.738, 5.113], [2.884, 8.6, 8.713], [3.266, 5.399, 0.305], [8.723, 10.224, 0.178], [1.501, 9.748, 1.194], [1.971, 0.591, 4.611], [3.719, 3.207, 6.031], [9.02, 4.395, 1.937], [4.155, 7.243, 2.497], [0.098, 3.44, 4.346], [8.028, 9.886, 5.76], [9.078, 2.246, 9.785], [6.338, 4.463, 4.387], [8.687, 4.698, 7.22], [3.727, 2.404, 2.646], [4.578, 10.271, 1.88], [0.991, 6.401, 3.499], [6.049, 4.003, 8.697], [7.185, 1.844, 6.707], [6.435, 7.077, 7.269], [0.666, 1.614, 1.727], [0.832, 5.932, 6.731], [8.847, 6.087, 9.9], [7.625, 1.425, 2.676]], "N": [[2.072, 3.936, 7.368], [7.728, 8.735, 7.59], [0.02, 7.243, 5.236], [6.946, 0.553, 4.567], [0.807, 10.789, 2.983], [8.552, 10.237, 2.332], [2.468, 0.964, 1.015], [9.423, 8.146, 10.235], [7.277, 5.695, 8.527], [4.938, 8.667, 5.588], [7.076, 3.808, 2.622], [3.231, 8.786, 1.566], [7.934, 1.434, 0.496], [9.994, 6.432, 7.924], [9.892, 5.299, 3.588], [10.332, 5.745, 0.702], [2.5, 7.198, 7.103], [7.873, 8.194, 4.445], [7.889, 3.01, 8.264], [3.75, 0.386, 3.525], [5.728, 8.78, 2.743], [4.592, 3.466, 4.231], [4.948, 7.843, 8.502], [5.293, 2.797, 7.217], [10.832, 9.421, 7.639], [1.713, 2.605, 3.291], [3.541, 1.155, 6.117]], "O": [[9.573, 2.507, 3.028], [0.114, 8.312, 2.263], [6.069, 1.021, 9.022], [8.896, 0.696, 6.667], [5.007, 5.511, 6.904], [4.772, 0.065, 10.792], [5.068, 6.051, 1.035], [4.074, 4.723, 9.215], [5.939, 3.221, 10.533], [10.432, 4.049, 6.37], [3.313, 1.852, 9.085], [0.013, 1.792, 8.417], [3.956, 10.322, 8.421], [5.564, 6.296, 3.899], [1.854, 4.045, 10.368], [7.826, 5.941, 5.776], [8.344, 7.321, 1.857], [10.667, 0.089, 0.528], [2.362, 6.058, 1.923], [9.961, 9.835, 4.93], [9.866, 4.243, 9.266], [10.32, 3.028, 0.609], [1.47, 4.965, 4.804], [7.711, 4.969, 0.386], [7.687, 3.437, 5.595], [6.089, 0.016, 6.913], [6.935, 9.499, 10.563], [0.647, 1.851, 5.655], [2.803, 6.853, 9.754], [1.971, 9.516, 5.479], [5.687, 1.383, 1.882], [2.032, 9.865, 10.041], [8.994, 0.286, 9.211], [4.151, 3.786, 1.279], [2.804, 7.298, 4.084]]}}, "structure_relaxed_by_dft": {"cubic_cell_side_angstrom": 10.819, "positions_angstrom": {"Al": [[6.027, 4.4, 1.086], [7.567, 8.665, 2.602], [6.085, 1.412, 10.779], [4.511, 1.128, 7.821], [10.123, 9.815, 3.173], [0.174, 4.395, 10.552], [0.329, 8.947, 5.9], [6.044, 7.892, 4.373], [9.547, 8.276, 8.315], [2.762, 3.478, 8.979], [10.13, 0.253, 7.865], [9.869, 7.444, 1.092], [3.138, 0.444, 10.145], [0.657, 2.816, 7.156], [3.165, 8.099, 5.576], [9.04, 6.724, 4.658], [3.82, 6.203, 8.115]], "Hf": [[6.043, 9.696, 8.831], [4.999, 10.705, 5.101], [2.859, 8.587, 8.672], [3.237, 5.396, 0.303], [8.736, 10.188, 0.165], [1.498, 9.708, 1.196], [1.968, 0.599, 4.594], [3.721, 3.244, 6.035], [8.997, 4.385, 1.921], [4.15, 7.205, 2.499], [0.096, 3.416, 4.349], [8.011, 9.878, 5.755], [9.053, 2.253, 9.768], [6.355, 4.46, 4.383], [8.658, 4.691, 7.194], [3.769, 2.4, 2.656], [4.578, 10.236, 1.855], [0.989, 6.391, 3.49], [6.027, 4.009, 8.701], [7.164, 1.836, 6.722], [6.384, 7.073, 7.237], [0.711, 1.62, 1.689], [0.814, 5.925, 6.711], [8.823, 6.092, 9.864], [7.631, 1.425, 2.654]], "N": [[2.071, 3.967, 7.382], [7.695, 8.706, 7.605], [0.012, 7.238, 5.22], [6.928, 0.531, 4.543], [0.806, 10.779, 2.958], [8.543, 10.213, 2.316], [2.513, 0.926, 1.018], [9.446, 8.153, 10.23], [7.259, 5.682, 8.485], [4.947, 8.622, 5.607], [7.049, 3.799, 2.605], [3.233, 8.752, 1.553], [7.914, 1.431, 0.5], [9.955, 6.429, 7.904], [9.864, 5.282, 3.584], [10.299, 5.725, 0.69], [2.484, 7.175, 7.072], [7.859, 8.196, 4.444], [7.863, 3.015, 8.252], [3.752, 0.372, 3.518], [5.706, 8.755, 2.746], [4.606, 3.454, 4.24], [4.917, 7.828, 8.498], [5.289, 2.794, 7.214], [10.808, 9.413, 7.612], [1.718, 2.591, 3.288], [3.545, 1.176, 6.096]], "O": [[9.536, 2.509, 3.013], [0.12, 8.284, 2.267], [6.069, 1.016, 8.984], [8.887, 0.696, 6.659], [4.96, 5.486, 6.903], [4.781, 0.04, 10.735], [5.048, 6.038, 1.012], [4.061, 4.715, 9.216], [5.907, 3.202, 10.521], [10.411, 4.045, 6.367], [3.309, 1.842, 9.069], [0.018, 1.811, 8.424], [3.946, 10.302, 8.39], [5.562, 6.278, 3.884], [1.84, 4.004, 10.386], [7.78, 5.928, 5.741], [8.336, 7.286, 1.886], [10.664, 0.109, 0.514], [2.337, 6.055, 1.919], [9.953, 9.832, 4.919], [9.829, 4.249, 9.235], [10.286, 3.02, 0.607], [1.463, 4.939, 4.792], [7.676, 4.956, 0.361], [7.69, 3.422, 5.59], [6.11, 10.808, 6.881], [6.926, 9.469, 10.567], [0.669, 1.858, 5.668], [2.761, 6.836, 9.719], [1.986, 9.502, 5.464], [5.66, 1.382, 1.864], [2.022, 9.831, 10.019], [8.973, 0.295, 9.187], [4.133, 3.787, 1.282], [2.799, 7.269, 4.079]]}}, "run_times": ["melt and quench on the learned potential PET-MAD-S 1.6 (with VASP's single points, to correct its pressure), 6 runs (99 to 104 atoms): 4,081 to 8,728 s each on 4 vCPUs (AMD EPYC, Intel Xeon).", "r²SCAN+rVV10 relaxation in VASP, 6 runs (99 to 104 atoms): 301 to 1,185 s each on 16 vCPUs (AMD EPYC, Intel Xeon).", "r²SCAN response to a field in VASP, 4 runs (99 to 104 atoms): 1,291 to 1,638 s each on 16 vCPUs (AMD EPYC, Intel Xeon).", "r²SCAN+rVV10 force constants in VASP, 4 runs (99 to 104 atoms): 636 to 917 s each on 16 vCPUs (AMD EPYC).", "r²SCAN+rVV10 elastic constants in VASP, 6 runs (99 to 104 atoms): 848 to 1,551 s each on 16 vCPUs (AMD EPYC, Intel Xeon).", "HSE06 levels in VASP, 4 runs (99 to 104 atoms): 133 to 268 s each on 16 vCPUs (AMD EPYC, Intel Xeon).", "r²SCAN optical spectrum in VASP, 4 runs (99 to 104 atoms): 584 to 886 s each on 16 vCPUs (AMD EPYC, Intel Xeon)."]}